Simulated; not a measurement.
{"film": "CoAl", "face": "CoAl(110)", "precursor": "CoCp(CO)2", "co_reactants": ["AlCl3", "H2"], "abbreviations": {"CpH": "cyclopentadiene, C5H6", "Cp": "cyclopentadienyl, C5H5"}, "about": "A calculated cycle of thermal atomic layer deposition (ALD), in growth on one face of the film itself, so it says nothing of nucleation on another material. Its values are calculated, and use a measurement only where they say so. The precursor and the process may never have been tried, and volatility wasn't calculated. * marks an adsorbed species, (g) a gas and (s) a solid. Formulas show which atoms are joined, and no multiple bonds.", "caveat": "In rev-vdW-DF2's tests of this slab with Cl, CO and an adatom, a finer k-mesh than the energies' moved an energy of adsorption by up to 0.02 eV (0.8%), a wider cell (where the site was the same) by 0.006 eV (0.3%), and more held layers by 0.04 eV (1.9%), where the percentages are of those energies' mean size. The clean slab has no moment in rev-vdW-DF2, but r²SCAN+rVV10 has a magnetic state that is 41 meV an atom lower, which isn't used.", "series": ["Thermal ALD on CoAl(110) with AlCl3 and then H2, in which the metal's precursor changes", "Thermal ALD on CoAl(110) from CoCp(CO)2, in which the co-reactant changes", "Thermal ALD from CoCp(CO)2 and AlCl3 and then H2, in which the film or its face changes"], "conditions": "CoCp(CO)2 at 10 Pa for 2 s, then AlCl3 at 100 Pa for 10 s, then H2 at 100 Pa for 10 s, each followed by 5 s in vacuum. Single AlCl3 units are in equilibrium with larger molecules, which are taken to land as such units with no barrier.", "method": {"slab": "The slab was cut from the crystal at rev-vdW-DF2's lattice (a = 2.839 Å), and is 6.2 Å thick, with its lowest 50% of atoms held and Al and Co outermost. It's the face that NiAl and RhAl have lowest in rev-vdW-DF2, and its surface energy is 5% above that of CoAl's own lowest, (210), at the middle of the film's range of chemical potentials.", "dft": "Plane-wave PAW DFT in our DFT code. Each adsorbed fragment and each step was calculated alone on a slab about 11 to 14 Å wide. Learned potentials proposed poses and paths, and rev-vdW-DF2 gave the structures and the adsorbates' harmonic vibrations. r²SCAN+rVV10, optB88-vdW and RPBE are single points on those. optB88-vdW is close kin to rev-vdW-DF2, so their agreement shows little. RPBE has no dispersion, and can leave a molecule unbound on those structures, which acts as a false barrier to its landing, so its kinetics means little for bulky precursors. r²SCAN+rVV10 would make this slab a magnet, so for states with a moment it ran without spin, and rev-vdW-DF2's change with spin was added. ", "network": "The steps were listed by rule: the loss of each ligand, the scissions of small fragments, chosen transfers of H and of ligands, and the ways to volatile products. A step outside that list may be faster. A metal complex or silane that any of our cycles doses is taken only in the pose in which it lands, even where a step makes it on the face. Some have a form that is lower by 0.2 to about 2 eV, so such a step can be far too slow. A larger ligand breaks down only by the one or two routes that a rough search with the learned potential PET-MAD found easiest, and takes H in one order. That choice matters: for one Ru precursor, adding other cycles' carbon fragments cut the growth 7 to 600 times, and the precursor's own deposition thousands of times. The co-reactant by itself runs on all this cycle's steps, which depend on the precursor's ligands, so its own deposit, and whether growth counts as self-limited, can differ greatly between cycles on one face.", "rates": "Harmonic transition-state theory, on the adsorbates' own modes less a saddle's lowest, with those under 50 cm⁻¹ raised to that, and ideal gases with their full entropy. There's no tunnelling, and equivalent paths count once. Diffusion and a molecule's landing in its adsorbed state are assumed to have no barrier. An atom joins or leaves a solid, with no barrier, as a bare adatom. On a flat face a lone one usually lies well above the solid, so the last ligand may leave more easily at a real step or island. A metal atom can also do so with one of the face's O, as at a kink, and in a further run with one halogen. Either can give etching, which may or may not be real. Where DFT's layers of a compound film's own elements, or of Al or Zn, gather into islands, atoms also pass straight between those and the solids, which can speed etching as well as growth, though a step's values are a lone adatom's. Other atoms first have to leave theirs.", "simulation": "Our own mean-field rate equations, with 15 sites a nm² and nothing fitted to measurements, ran from the clean face for up to 100 cycles. Residues can go on building up for thousands, so even a growth that isn't marked as still changing may later fall, or stop. By-products never return, one with a metal, Si or B but no C or H leaves no faster than its vapour pressure in that functional allows (where it isn't also a reactant, and the calculated solids and 100 Pa of O2 can make it up; RPBE's is often many powers of ten above the others', and can give false etching), and the face keeps its structure. In a cycle, residues stay on top and block the face, and a solid that their chemical potentials favour is only noted. The precursor was also run by itself, on the steps that all its cycles on this face share, and once more with its metal's carbides, nitrides, oxides and phosphides free to grow and one atomic layer of the film within reach. Any carbon of its own can also become graphite, with no barrier, in a third such run, and in no other. In those three its own O, and its N except on a nitride, are crowded as its other fragments are. No other solid has a surface of its own, so the model can miss the growth of an oxide that ends a real window. The cycles ended sooner only where they repeated exactly, or were very slow to integrate. Any others are marked as still changing if their deposit varied by over 5% plus 0.005 atoms a nm² in the last 30, unless they swing. A swing's mean can depend on the time steps. The metal and each calculated compound of the film's two elements can grow, with no barrier to nucleation or to mixing, though a bare metal atom reaches a compound only through its pure solid, and one atomic layer of the earlier film can react in each cycle, or in the whole of a reactant's run by itself. Many windows rest on that depth. Bare foreign adatoms that are under 1e-20 a site name no solid, unless the face also holds islands of them, or bare carbon chains.", "crowding": "A fragment's binding weakens as in DFT's layers of it, or of one with the same two or more atoms other than H, and steeply beyond the densest, which a small cell can make too sharp for a large ligand. Any other, and NH3, is raised by the layer's spreading pressure times its van der Waals footprint, and if it's volatile by at most its binding. Any attraction in DFT's layers is left out, unless single atoms gather into islands. A gas with a calculated vapour pressure counts as volatile above 1e-4 Pa, a sharp switch that can itself start or stop the growth. Only this cycle's own layers lend their curves, so another cycle on this face may crowd the same fragment differently. A molecule that may lie on top of the layer takes almost no room, so one that evaporates slowly can pile up past a layer. A metal complex's saddle is raised as its reactants are, and any other by the mean of its two sides. There are no hydrogen bonds between unlike species, so NH3 and H2O are hindered too much. In 5678 of our rev-vdW-DF2 calculations of a fragment or a saddle in a layer of another, made after this rule was chosen, the mean rise was 0.52 eV, and 0.80 eV by this rule, whose mean error was 0.50 eV (77% of the rises' mean size). 40% of those layers were of O, CO, Cl or F, and 75% on pure metals. A full layer can jam, since a step's products need their whole size in it, which can give a false lack of growth. Growth can be very sensitive to those sizes: making one residue 7% smaller cut one cycle's a hundredfold, and giving fragments that differ only in H their own sizes, in place of one, moved some onsets by over 200 K, in several functionals alike. The model also assumes that H crowds only H, that bare metal atoms crowd only each other, that a co-reactant's own O, N, halogen, Si, B, Al or Zn species crowd only each other (but for O beside a halide or oxide precursor), and that all the rest crowd each other. In DFT's layers those groups do crowd each other. The assumption stands in for a real layer's defects and for reactions on top of it, so the groups' amounts can add up to more than a real face holds. One further run has a single group. Where a layer was calculated in two cells, and its lone fragment binds more strongly in the wider one than in the narrower, that gain counts as part of the crowding here, also for the fragments that take its curve, and so isn't in the printed steps."}, "checks_against_measurements": ["This model missed our pass mark against published processes (70% of each outcome right, and temperatures within 50 K, better than guessing their median and 75% in order). So did an earlier version, whose cases guided its changes. It ran at its own doses, on flat faces, and is fitted to no case, but wasn't built blind to any. Growth counted, self-limited or not, at any temperature that the paper tried, unless one foreign solid stayed favoured. The figures are rev-vdW-DF2's. Its new cases are too few for a pass. Of 6 processes that grew the metal, it grew it in 3, but all of those are just old cases with one more dose. In 6 that grew an oxide or a nitride, it grew no metal, but nothing else either. For 7 precursors, its temperatures of decomposition were a mean 219 K from the published ones (42% of the absolute temperature; +162 K with its sign), or 120 K (23%; +40 K) if their carbon can become graphite, against 85 K for guessing their median. Many of the published ones are only upper bounds, and one is disputed. On the old cases, which are no test of the changes, it grew the metal in 19 of the 24 that did (RPBE in 4, and rev-vdW-DF2 in 2 if every adsorbate crowds every other), and wrongly in 3 of the 11 that didn't. It was off by 78 K (16%; +58 K) in 18 lowest reported temperatures of growth, against 47 K for guessing, and by 267 K (50%; +255 K) in 8 of decomposition, or 126 K (24%; +37 K) with graphite, against 86 K. Temperatures outside 50 to 650 °C count as those ends, and without graphite 9 of the 15 precursors didn't decompose below 650 °C. Most of the processes that grew the metal burn the ligands of Ru, Rh or Ir, and none confirms the model's growth from a chloride, or of a silicide or an aluminide.", "Against the tabulated enthalpies of 26 whole reactions of 12 precursors (halides, carbonyls and RuO₄), for each molecule of precursor, the mean absolute error was 1.57 eV (47% of the mean size) in rev-vdW-DF2, 1.59 (47%) in r²SCAN+rVV10, 1.94 (57%) in optB88-vdW and 1.76 (52%) in RPBE. Every one was too far uphill in every method, so the methods' spread doesn't show this error. VASP repeated three of them in all but RPBE, and was a further 0.05 to 0.36 eV uphill (2% to 13% of the error). In rev-vdW-DF2, 93 differences between them of over 0.3 eV (5.1 on average) were 15% off, and 95% had the right sign. So rev-vdW-DF2 missed our pass mark (0.5 eV and 15%). For 3 that burn two precursors' ligands, the mean absolute error was 5.53 eV (8.9% of the mean size) in rev-vdW-DF2, 4.46 (7.1%) in r²SCAN+rVV10, 5.67 (9.1%) in optB88-vdW and 4.88 (7.8%) in RPBE. So rev-vdW-DF2 missed our pass mark (the same).", "Against 15 barriers of small molecules on Ru, Rh, Ir and NiAl, derived from measurements (three are those of functionals that match molecular beams, one of them RPBE), the mean absolute error was 0.41 eV (46% of the mean size) in rev-vdW-DF2, 0.50 (55%) in r²SCAN+rVV10, 0.35 (39%) in optB88-vdW and 0.16 (18%) in RPBE. On average rev-vdW-DF2 put the 7 from the gas 0.56 eV (77%) too low, the 5 splittings on the surface 0.29 eV (31%) too low and the 3 recombinations 0.28 eV (22%) too high. In rev-vdW-DF2, 29 differences between them of over 0.2 eV (0.87 on average) were 58% off, and 86% had the right sign. So rev-vdW-DF2 missed our pass mark (0.2 eV and 25%, with differences under 50% off and 85% right in sign). RPBE met it. Trends between faces are barely tested. No measured case had a halogen, a precursor or a large ligand, or was on Mo or a silicide.", "Against 9 binding energies of H, O and small molecules on Ru, Rh and Ir, derived from measurements, the mean absolute error was 0.33 eV (29% of the mean size) in rev-vdW-DF2, 0.49 (43%) in r²SCAN+rVV10, 0.33 (29%) in optB88-vdW and 0.29 (25%) in RPBE. In rev-vdW-DF2, all of them were too strong. RPBE's error is mostly that of NH₃ and two alkanes, which it binds too weakly or not at all. In rev-vdW-DF2, 7 differences between them of over 0.2 eV (0.61 on average) were 25% off, and 100% had the right sign. So rev-vdW-DF2 missed our pass mark (0.2 eV and 25%, with differences under 50% off and 85% right in sign). Trends between faces are barely tested. No measured case had a halogen, a precursor or a large ligand, or was on Mo or a compound."], "this_network": {"fragments": 83, "steps": {"with a saddle": 111, "with no saddle on their lowest proposed path": 4, "with an estimated top": 2, "dropped, since a fragment of theirs falls apart by itself": 1}, "layers": 16}, "how_steps_are_given": "Each functional's list is the reaction energy and the barrier (electronic, in eV), and log10 of the rate constant per second at 200, 300 and 400 °C. All are for the bare face, and count from reactants that lie apart, so crowding changes them. A rate is the constant times each reactant's coverage, and a landing's is for one site at its dose's pressure. The bonds and the prefactor are rev-vdW-DF2's, and the prefactor goes with the electronic barrier at 300 °C. The lists of fastest steps rank only scissions, chosen transfers and desorption, and not additions or most other reverse steps, which may be faster.", "cycle": {"simulation": "rev-vdW-DF2's at 375 °C", "outcome": "self-limited growth, off the film's composition, with solid C favoured", "its last cycle's balance for each Co atom, to two figures, without traces but with side reactions, which an endless supply of gas can make huge": "CoCp(CO)2(g) + 0.07 AlCl3(g) + 2.7 H2(g) → 0.069 CoAl(s) + 0.93 Co(s) + 0.77 CH3CHCH2(g) + 1.3 C2H4(g) + 2 CO(g) + 0.1 CH4(g) + 0.21 HCl(g)", "route": "One closed route along that cycle's net flows, for one unit of Co. Others run beside it, so its net reaction needn't be the balance. On balance this route takes up no AlCl3.", "net": {"reaction": "CoCp(CO)2(g) + 5/2 H2(g) → Co(s) + CH3CHCH2(g) + C2H4(g) + 2 CO(g)", "electronic energy, and free energy at 200, 300 and 400 °C with each gas at 1 bar, in eV": {"rev-vdW-DF2": [0.94, 0.44, 0.28, 0.13], "r²SCAN+rVV10": [0.7, 0.21, 0.05, -0.1], "optB88-vdW": [0.81, 0.32, 0.16, 0.01], "RPBE": [0.45, -0.05, -0.21, -0.36]}, "agreement": "The functionals disagree on the sign at 300 °C, where they differ by up to 0.49 eV, or 280% of its mean size.", "by_other_methods": {"about": "Enthalpy at 298 K, partly from measurement. The gases and the solid's free atoms are in each method, in Gaussians, with rev-vdW-DF2's vibrations. The atoms condense by their elements' measured enthalpies of sublimation (CRC Handbook, 2000), and a compound forms from its elements in rev-vdW-DF2. It has no spin–orbit coupling, whose lowering of a heavy atom would put deposition further downhill. No rate or simulation uses it. Against the tabulated enthalpies of 12 reductions of gaseous halides and oxides by H₂, the mean absolute error was 0.46 eV (20% of the mean size) in ωB97M-V, 0.55 (23%) in ωB97M(2) and 0.35 (15%) in CCSD(T). So ωB97M-V missed our pass mark (0.5 eV and 15%). On the 26 reactions by which the slabs' methods were checked, the mean absolute error was 0.72 eV (21% of the mean size) in ωB97M-V, 0.85 (25%) in ωB97M(2) and 0.32 (9.4%) in CCSD(T). On the 3 that burn ligands, the mean absolute error was 1.68 eV (2.7% of the mean size) in ωB97M-V, 1.68 (2.7%) in ωB97M(2) and 0.32 (2.1%) in CCSD(T) (on the 1 that gave a value). No scored case had Rh or Ir. The double hybrid ωB97M(2) can break down on Ni and Co complexes: it gives 4.0 eV for Ni(CO)4 → Ni + 4 CO, over twice CCSD(T)'s 1.9. No scored case had Co.", "enthalpy_at_25_°C_eV": {"ωB97M-V": -0.84, "ωB97M(2)": 2.28}}}, "doses": [{"dose": "CoCp(CO)2", "sum": "CoCp(CO)2(g) → Co(s) + CCHCHCC* + 2 CO(g) + 3/2 H2(g)", "steps": [{"step": "CoCp(CO)2(g) → CoCp(CO)2*", "rev-vdW-DF2": [-2.89, 0.0, 3.8, 3.7, 3.7], "r²SCAN+rVV10": [-3.22, 0.0, 3.8, 3.7, 3.7], "optB88-vdW": [-2.83, 0.0, 3.8, 3.7, 3.7], "RPBE": [-1.26, 0.0, 3.8, 3.7, 3.7]}, {"step": "CoCp(CO)2* → CoCp(CO)* + CO*", "rev-vdW-DF2": [-0.75, 0.03, 11.9, 11.9, 12.0], "r²SCAN+rVV10": [-0.96, 0.0, 12.3, 12.2, 12.2], "optB88-vdW": [-0.72, 0.02, 12.0, 12.0, 12.1], "RPBE": [-0.81, 0.04, 11.8, 11.9, 11.9], "bonds_at_the_saddle": "Co–C 2.32 Å", "log10_prefactor": 12.2}, {"step": "CoCp(CO)* → Co(Cp)* + CO*", "rev-vdW-DF2": [-0.31, 0.22, 11.0, 11.5, 11.8], "r²SCAN+rVV10": [-0.21, 0.28, 10.3, 10.9, 11.3], "optB88-vdW": [-0.36, 0.17, 11.5, 11.8, 12.1], "RPBE": [-0.76, 0.0, 13.0, 13.1, 13.1], "bonds_at_the_saddle": "Co–C 2.48 Å", "log10_prefactor": 13.4}, {"step": "Co(Cp)* → Co(cyclo[CCHCHCHCH])* + H*", "rev-vdW-DF2": [0.32, 1.04, 2.7, 4.3, 5.5], "r²SCAN+rVV10": [0.18, 1.01, 3.0, 4.6, 5.7], "optB88-vdW": [0.46, 1.2, 0.9, 2.9, 4.3], "RPBE": [0.63, 1.37, -0.8, 1.5, 3.0], "bonds_at_the_saddle": "C–H 1.55 Å", "log10_prefactor": 13.5}, {"step": "Co(cyclo[CCHCHCHCH])* → Co* + cyclo[CCHCHCHCH]*", "rev-vdW-DF2": [0.59, 0.78, 5.4, 6.8, 7.7], "r²SCAN+rVV10": [1.8, 3.8, 5.2], "optB88-vdW": [0.52, 0.71, 6.2, 7.4, 8.3], "RPBE": [0.69, 0.83, 4.8, 6.3, 7.4], "bonds_at_the_saddle": "Co–C 2.81 Å", "log10_prefactor": 13.6}, {"step": "cyclo[CCHCHCHCH]* → cyclo[CCCHCHCH]* + H*", "rev-vdW-DF2": [-0.44, 0.43, 9.9, 10.5, 10.9], "r²SCAN+rVV10": [-0.65, 0.28, 11.4, 11.8, 12.0], "optB88-vdW": [-0.42, 0.46, 9.5, 10.2, 10.7], "RPBE": [-0.54, 0.31, 11.1, 11.5, 11.8], "bonds_at_the_saddle": "C–H 1.50 Å", "log10_prefactor": 14.3}, {"step": "cyclo[CCCHCHCH]* → CCHCHCHC*", "rev-vdW-DF2": [-1.17, 0.49, 8.0, 8.8, 9.5], "r²SCAN+rVV10": [-1.2, 0.56, 7.2, 8.2, 8.9], "optB88-vdW": [0.48, 8.1, 8.9, 9.5], "RPBE": [-1.21, 0.55, 7.4, 8.3, 9.0], "bonds_at_the_saddle": "C–C 2.10 Å", "log10_prefactor": 13.2}, {"step": "CCHCHCHC* → CCHCHCC* + H*", "rev-vdW-DF2": [0.36, 1.83, -4.7, -1.6, 0.6], "r²SCAN+rVV10": [0.25, 1.78, -4.2, -1.1, 1.0], "optB88-vdW": [0.44, 1.93, -5.7, -2.4, -0.1], "RPBE": [0.56, 2.08, -7.3, -3.7, -1.2], "bonds_at_the_saddle": "C–H 1.55 Å", "log10_prefactor": 14.5}, {"step": "CO* → CO(g)", "times": "2", "rev-vdW-DF2": [2.3, 2.3, -7.9, -3.8, -0.9], "r²SCAN+rVV10": [2.53, 2.53, -10.3, -5.8, -2.6], "optB88-vdW": [2.23, 2.23, -7.1, -3.2, -0.4], "RPBE": [1.9, 1.9, -3.6, -0.3, 2.1], "log10_prefactor": 16.4}, {"step": "2 H* → H2*, with no saddle by assumption", "times": "3/2", "note": "Many starts of H2* fell apart as they relaxed on the learned potential PET-MAD, so the simulation lets it split and rejoin with no saddle, beside any path that has one. DFT didn't test that.", "reaction_energy_eV": {"rev-vdW-DF2": 1.43, "r²SCAN+rVV10": 1.67, "optB88-vdW": 1.3, "RPBE": 1.2}}, {"step": "H2* → H2(g)", "times": "3/2", "rev-vdW-DF2": [0.04, 0.04, 11.6, 11.5, 11.4], "r²SCAN+rVV10": [0.04, 0.04, 11.7, 11.6, 11.5], "optB88-vdW": [0.05, 0.05, 11.5, 11.4, 11.3], "RPBE": [0.0, 0.0, 12.1, 11.9, 11.8], "log10_prefactor": 11.9}, {"step": "Co* → Co(s)", "note": "r²SCAN+rVV10's energy is left out, since the adatom's borrowed change with spin wouldn't cancel against the solid's own. That functional's simulation still uses it.", "reaction_energy_eV": {"rev-vdW-DF2": -0.96, "optB88-vdW": -0.91, "RPBE": -0.7}}]}, {"dose": "H2", "sum": "CCHCHCC* + 4 H2(g) → CH3CHCH2(g) + C2H4(g)", "steps": [{"step": "CCHCHCC* → CHCC* + CHC*", "rev-vdW-DF2": [1.02, 1.66, -4.3, -1.4, 0.7], "r²SCAN+rVV10": [0.87, 1.53, -3.0, -0.3, 1.7], "optB88-vdW": [1.03, 1.71, -5.0, -1.9, 0.3], "RPBE": [1.35, 1.89, -6.9, -3.5, -1.1], "bonds_at_the_saddle": "C–C 2.17 Å", "log10_prefactor": 13.2}, {"step": "H2(g) → H2*", "times": "4", "rev-vdW-DF2": [-0.04, 0.0, 5.8, 5.7, 5.7], "r²SCAN+rVV10": [-0.04, 0.0, 5.8, 5.7, 5.7], "optB88-vdW": [-0.05, 0.0, 5.8, 5.7, 5.7], "RPBE": [0.0, 0.0, 5.8, 5.7, 5.7]}, {"step": "H2* → 2 H*, with no saddle by assumption", "times": "4", "note": "Many starts of H2* fell apart as they relaxed on the learned potential PET-MAD, so the simulation lets it split and rejoin with no saddle, beside any path that has one. DFT didn't test that.", "reaction_energy_eV": {"rev-vdW-DF2": -1.43, "r²SCAN+rVV10": -1.67, "optB88-vdW": -1.3, "RPBE": -1.2}}, {"step": "CHCC* + H* → CH2CC*", "rev-vdW-DF2": [-0.03, 0.8, 4.1, 5.7, 6.7], "r²SCAN+rVV10": [0.09, 0.86, 3.5, 5.1, 6.3], "optB88-vdW": [-0.1, 0.85, 3.6, 5.2, 6.3], "RPBE": [-0.39, 0.74, 4.8, 6.2, 7.2], "bonds_at_the_saddle": "C–H 1.62 Å", "log10_prefactor": 12.7}, {"step": "CH2CC* + H* → CH3CC*", "rev-vdW-DF2": [-0.12, 0.87, 3.2, 4.8, 5.9], "r²SCAN+rVV10": [-0.1, 0.9, 2.9, 4.5, 5.7], "optB88-vdW": [-0.16, 0.89, 3.1, 4.7, 5.8], "RPBE": [-0.19, 0.97, 2.2, 4.0, 5.2], "bonds_at_the_saddle": "C–H 1.59 Å", "log10_prefactor": 12.5}, {"step": "CH3CC* + H* → CH3CCH*", "rev-vdW-DF2": [-0.12, 0.87, 3.9, 5.5, 6.7], "r²SCAN+rVV10": [-0.15, 0.93, 3.2, 5.0, 6.2], "optB88-vdW": [-0.15, 0.88, 3.7, 5.4, 6.5], "RPBE": [-0.07, 0.88, 3.8, 5.5, 6.6], "bonds_at_the_saddle": "C–H 1.55 Å", "log10_prefactor": 13.2}, {"step": "CH3CCH* + H* → CH3CHCH*", "rev-vdW-DF2": [0.77, 1.32, -1.3, 1.2, 2.9], "r²SCAN+rVV10": [0.97, 1.51, -3.3, -0.5, 1.5], "optB88-vdW": [0.71, 1.29, -1.0, 1.5, 3.2], "RPBE": [0.61, 1.29, -1.0, 1.4, 3.1], "bonds_at_the_saddle": "C–H 1.51 Å", "log10_prefactor": 12.8}, {"step": "CH3CHCH* + H* → CH3CHCH2*", "rev-vdW-DF2": [0.23, 0.5, 7.5, 8.5, 9.1], "r²SCAN+rVV10": [0.25, 0.52, 7.3, 8.3, 9.0], "optB88-vdW": [0.21, 0.52, 7.3, 8.3, 9.0], "RPBE": [0.21, 0.52, 7.3, 8.3, 9.1], "bonds_at_the_saddle": "C–H 1.68 Å", "log10_prefactor": 12.9}, {"step": "CH3CHCH2* → CH3CHCH2(g)", "rev-vdW-DF2": [1.39, 1.39, 3.3, 5.8, 7.6], "r²SCAN+rVV10": [1.67, 1.67, 0.3, 3.4, 5.5], "optB88-vdW": [1.25, 1.25, 4.8, 7.0, 8.6], "RPBE": [0.44, 0.44, 13.0, 13.1, 13.1], "log10_prefactor": 18.0}, {"step": "CHC* + H* → CH2C*", "rev-vdW-DF2": [0.02, 0.92, 3.8, 5.5, 6.7], "r²SCAN+rVV10": [0.06, 0.96, 3.3, 5.1, 6.4], "optB88-vdW": [0.0, 0.95, 3.4, 5.2, 6.5], "RPBE": [-0.16, 0.81, 4.9, 6.4, 7.5], "bonds_at_the_saddle": "C–H 1.48 Å", "log10_prefactor": 13.6}, {"step": "CH2C* + H* → CH2CH*", "rev-vdW-DF2": [0.51, 0.88, 3.4, 5.1, 6.2], "r²SCAN+rVV10": [0.62, 1.01, 2.1, 4.0, 5.3], "optB88-vdW": [0.47, 0.86, 3.6, 5.2, 6.4], "RPBE": [0.46, 0.91, 3.1, 4.8, 6.0], "bonds_at_the_saddle": "C–H 1.58 Å", "log10_prefactor": 12.8}, {"step": "CH2CH* + H* → C2H4*", "rev-vdW-DF2": [0.2, 0.5, 7.4, 8.4, 9.1], "r²SCAN+rVV10": [0.22, 0.52, 7.3, 8.3, 9.0], "optB88-vdW": [0.18, 0.52, 7.3, 8.3, 9.0], "RPBE": [0.16, 0.51, 7.4, 8.3, 9.0], "bonds_at_the_saddle": "C–H 1.70 Å", "log10_prefactor": 12.8}, {"step": "C2H4* → C2H4(g)", "rev-vdW-DF2": [1.4, 1.4, 2.4, 5.0, 6.7], "r²SCAN+rVV10": [1.69, 1.69, -0.7, 2.4, 4.5], "optB88-vdW": [1.25, 1.25, 4.0, 6.3, 7.8], "RPBE": [0.61, 0.61, 10.8, 11.9, 12.6], "log10_prefactor": 17.2}]}]}, "competing_reactions": {"fastest_steps_of_each_reactant_and_ligand": {"CoCp(CO)2*": [{"step": "CoCp(CO)2* → Co(cyclo[CCHCHCHCH])(CO)2* + H*", "rev-vdW-DF2": [-0.42, 0.25, 12.1, 12.2, 12.3], "r²SCAN+rVV10": [-0.61, 0.08, 13.0, 13.1, 13.1], "optB88-vdW": [-0.24, 0.45, 10.0, 10.4, 10.8], "RPBE": [-0.07, 0.6, 8.3, 9.1, 9.6], "bonds_at_the_saddle": "C–H 1.53 Å", "log10_prefactor": 14.4}, {"step": "CoCp(CO)2* → CoCp(CO)* + CO*", "values": "as above"}, {"step": "CoCp(CO)2* → Co(CO)2* + (Cp)*", "note": "Its top is the highest of several saddles. In DFT further bonds parted beyond its top.", "rev-vdW-DF2": [0.04, 0.75, 5.2, 6.5, 7.4], "r²SCAN+rVV10": [0.0, 0.72, 5.6, 6.8, 7.6], "optB88-vdW": [0.19, 0.85, 4.2, 5.7, 6.7], "RPBE": [0.23, 2.8, 4.5, 5.7], "bonds_at_the_saddle": "Co–C 4.26 Å", "log10_prefactor": 13.1}, {"step": "CoCp(CO)2* → CoCp(CO)2(g)", "rev-vdW-DF2": [2.89, 2.89, -11.8, -6.5, -2.9], "r²SCAN+rVV10": [3.22, 3.22, -15.3, -9.4, -5.3], "optB88-vdW": [2.83, 2.83, -11.1, -6.0, -2.4], "RPBE": [1.26, 1.26, 5.6, 7.8, 9.3], "log10_prefactor": 18.9}], "AlCl3*": [{"step": "AlCl3* → AlCl2* + Cl*, with no saddle by assumption", "note": "Many starts of AlCl3* fell apart as they relaxed on the learned potential PET-MAD, so the simulation lets it split and rejoin with no saddle, beside any path that has one. DFT didn't test that.", "reaction_energy_eV": {"rev-vdW-DF2": -0.4, "r²SCAN+rVV10": -0.63, "optB88-vdW": -0.3, "RPBE": -0.29}}, {"step": "AlCl3* → AlCl2* + Cl*", "note": "Its top is the highest of several saddles.", "rev-vdW-DF2": [-0.4, 8.6, 9.3, 9.8], "r²SCAN+rVV10": [-0.63, 0.2, 10.2, 10.6, 10.9], "optB88-vdW": [-0.3, 0.43, 7.8, 8.6, 9.1], "RPBE": [-0.29, 0.48, 7.2, 8.1, 8.8], "bonds_at_the_saddle": "Al–Cl 2.51 Å", "log10_prefactor": 12.4}, {"step": "AlCl3* → AlCl3(g)", "rev-vdW-DF2": [1.95, 1.95, -3.9, -0.4, 2.0], "r²SCAN+rVV10": [2.07, 2.07, -5.1, -1.5, 1.1], "optB88-vdW": [1.96, 1.96, -4.0, -0.5, 1.9], "RPBE": [0.97, 0.97, 6.6, 8.2, 9.3], "log10_prefactor": 16.7}], "H2*": [{"step": "H2* → H2(g)", "values": "as above"}, {"step": "H2* → 2 H*", "rev-vdW-DF2": [-1.43, 0.07, 10.5, 10.5, 10.6], "r²SCAN+rVV10": [-1.67, 0.01, 11.1, 11.1, 11.1], "optB88-vdW": [-1.3, 0.08, 10.3, 10.4, 10.5], "RPBE": [-1.2, 0.15, 9.6, 9.8, 10.0], "bonds_at_the_saddle": "H–H 0.76 Å", "log10_prefactor": 11.1}], "(Cp)*": [{"step": "(Cp)* → cyclo[CCHCHCHCH]* + H*", "rev-vdW-DF2": [0.2, 0.78, 6.6, 7.9, 8.8], "r²SCAN+rVV10": [0.3, 0.87, 5.7, 7.1, 8.1], "optB88-vdW": [0.15, 0.74, 7.0, 8.2, 9.1], "RPBE": [0.2, 0.66, 7.9, 8.9, 9.7], "bonds_at_the_saddle": "C–H 1.69 Å", "log10_prefactor": 14.7}], "CO*": [{"step": "CO* → CO(g)", "values": "as above"}, {"step": "CO* → C* + O*", "rev-vdW-DF2": [0.25, 1.95, -8.1, -4.6, -2.2], "r²SCAN+rVV10": [0.12, 2.02, -9.0, -5.3, -2.8], "optB88-vdW": [0.19, 1.94, -8.1, -4.6, -2.2], "RPBE": [0.82, 2.34, -12.3, -8.1, -5.1], "bonds_at_the_saddle": "C–O 1.75 Å", "log10_prefactor": 12.5}]}, "the_precursor_alone": {"about": "One dose and purge of the precursor on the clean face at 400 °C, in rev-vdW-DF2's simulation.", "gases_given_off_less_taken_up_per_nm2": {"CO(g)": 8.9, "H2(g)": 6.6, "CoCp(CO)2(g)": -4.4}, "left_on_each_nm2": {"CCHCHCC*": 4.4, "Co*": 0.3}, "one_of_its_routes": "CoCp(CO)2(g) → Co(s) + CCHCHCC* + 2 CO(g) + 3/2 H2(g)", "steps": [{"step": "CoCp(CO)2(g) → CoCp(CO)2*", "values": "as above"}, {"step": "CoCp(CO)2* → CoCp(CO)* + CO*", "values": "as above"}, {"step": "CoCp(CO)* → Co(Cp)* + CO*", "values": "as above"}, {"step": "Co(Cp)* → Co(cyclo[CCHCHCHCH])* + H*", "values": "as above"}, {"step": "Co(cyclo[CCHCHCHCH])* → Co* + cyclo[CCHCHCHCH]*", "values": "as above"}, {"step": "cyclo[CCHCHCHCH]* → cyclo[CCCHCHCH]* + H*", "values": "as above"}, {"step": "cyclo[CCCHCHCH]* → CCHCHCHC*", "values": "as above"}, {"step": "CCHCHCHC* → CCHCHCC* + H*", "values": "as above"}, {"step": "CO* → CO(g)", "times": "2", "values": "as above"}, {"step": "2 H* → H2*, with no saddle by assumption", "times": "3/2", "values": "as above"}, {"step": "H2* → H2(g)", "times": "3/2", "values": "as above"}, {"step": "Co* → Co(s)", "values": "as above"}]}, "by_thermodynamics": {"about": "Each reactant's most favourable overall reaction by itself or with the film, whatever its rate, among the calculated solids and this network's gases, by rev-vdW-DF2's free energy at 300 °C.", "CoCp(CO)2": {"reaction": "4/3 CoAl(s) + CoCp(CO)2(g) → 2/3 Al2O3(s) + 7/3 Co(s) + 23/4 C(s) + 5/4 CH4(g)", "electronic energy, and free energy at 200, 300 and 400 °C with each gas at 1 bar, in eV": {"rev-vdW-DF2": [-8.32, -7.83, -7.73, -7.62], "r²SCAN+rVV10": [-9.39, -8.9, -8.8, -8.69], "optB88-vdW": [-8.74, -8.26, -8.15, -8.04], "RPBE": [-6.09, -5.61, -5.51, -5.4]}, "agreement": "The functionals agree on the sign at 300 °C, where they differ by up to 3.29 eV, or 44% of its mean size."}, "AlCl3": {"reaction": "AlCl3(g) → 1/2 [AlCl3]2(g)", "electronic energy, and free energy at 200, 300 and 400 °C with each gas at 1 bar, in eV": {"rev-vdW-DF2": [-0.63, -0.22, -0.14, -0.06], "r²SCAN+rVV10": [-0.72, -0.3, -0.23, -0.15], "optB88-vdW": [-0.65, -0.24, -0.16, -0.08], "RPBE": [-0.46, -0.05, 0.03, 0.11]}, "agreement": "The functionals disagree on the sign at 300 °C, where they differ by up to 0.26 eV, or 186% of its mean size."}, "H2": "none"}, "decomposition_in_the_gas": {"method": "Single points in Gaussian bases in our DFT code, on PBE0-D3(BJ) structures, for the single steps that a search with the learned potential OrbMol-v2 found likeliest. Saddles have transition-state theory's rates, and bonds that break without one a ceiling, from rejoining at every collision. The rates are for 10 Pa of the vapour in 100 Pa of N2, and are forward ones alone, so less is lost where the products rejoin. Surfaces, chains and routes of several steps aren't counted, and can be far faster. Against 5 measured rates of silanes' and aluminium alkyls' eliminations at high pressure, the rates were off by a mean factor of 18.1 in ωB97M-V, 19.8 in PBE0-D3(BJ) and 86.0 in r²SCAN-D4. As free-energy barriers, in ωB97M-V, 8 differences between them of over 0.2 eV (0.68 on average) were 29% off, and 100% had the right sign. So ωB97M-V missed our pass mark (tenfold, with differences under 50% off and 85% right in sign). No transition metal's rate was checked, nor the slowing at low pressure. These rates aren't in the simulation.", "CoCp(CO)2": {"fastest_at_400_°C": "CoCp(CO)2 → CoCp(CO) + CO", "doubts": ["Some of these results are doubtful; see the notes after them."], "log10 of a ceiling on the calculated channels' forward rate per second at 200, 300 and 400 °C": {"ωB97M-V": [4.1, 5.4, 6.0], "PBE0-D3(BJ)": [2.8, 4.5, 5.5], "r²SCAN-D4": [-2.6, 1.0, 3.4], "ωB97M(2)": [-14.5, -8.8, -4.8], "CCSD(T)": [-1.1, 2.2, 4.2]}, "notes_on_the_results": {"doubts": ["The fastest channel, CoCp(CO)2 → CoCp(CO) + CO, needs a change of spin, so its real rate may be lower by many powers of ten.", "ωB97M-V's energy of CoCp(CO)2 → CoCp(CO) + CO is 66 kJ/mol below CCSD(T)'s 187 (both electronic), so the main value is unsure.", "The energy of CoCp(CO)2 → CoCp(CO) + CO by ωB97M(2) lies 108 kJ/mol outside the other functionals' 121 to 201 (all electronic). Either side may be wrong."]}}, "AlCl3": {"fastest_at_400_°C": "AlCl3 → AlCl2 + Cl", "log10 of a ceiling on the calculated channels' forward rate per second at 200, 300 and 400 °C": {"ωB97M-V": [-40.4, -30.4, -24.0], "PBE0-D3(BJ)": [-38.6, -28.8, -22.6], "r²SCAN-D4": [-38.8, -29.1, -22.9], "ωB97M(2)": [-39.3, -29.6, -23.4], "CCSD(T)": [-39.3, -29.6, -23.4]}, "notes_on_the_results": {"doubts": ["The splitting of Al2Cl6 isn't counted as decomposition. In ωB97M-V, 0.134% of the formula units in 10 Pa are single AlCl3 at 100 °C, and 99.8% at 400 °C. The total lacks their reactions with each other, and the oligomers' own channels."]}}, "H2": {"fastest_at_400_°C": "H2 → 2 H", "log10 of a ceiling on the calculated channels' forward rate per second at 200, 300 and 400 °C": {"ωB97M-V": [-39.8, -31.6, -25.8], "PBE0-D3(BJ)": [-38.0, -30.1, -24.5], "r²SCAN-D4": [-39.4, -31.3, -25.6], "ωB97M(2)": [-39.8, -31.6, -25.8], "CCSD(T)": [-40.2, -31.9, -26.1]}}}}, "simulated_growth": {"about": "Simulated every 25 °C. Growth is the metal's atoms a nm² in the last cycle, and counts from 0.15. It's unlimited, as in chemical vapour deposition, if it's over 30 or if a dose of the precursor by itself still deposits over a quarter as much after 200 to 1,900 s of it, on the shared steps, which lack any traps or routes that this cycle's add. That deposit may then still be changing, by tenfold or more. What one reactant deposits otherwise is named at about that share, and etching is a net loss of the metal. Such rates assume an endless supply of gas. Self-limited growth needn't be saturated, since the cycle may clear the residues that stop a reactant by itself. A window is where growth is self-limited, the metal's share of the deposit is within 9 at.% of the film's, the precursor doesn't go on depositing with its residues, and no foreign solid is named. One is named only if it's favoured at the end of every dose (in unlimited growth, of the precursor's), among the elements and the incomplete set of compounds, nearly all binary, that were calculated. The face also has to hold over one atom a nm² of each of its foreign elements, even if only in whole ligands, so a solid may be favoured within a window too. Of several, the one that gains most for each of its atoms is named, though another may be more stable. Where the cycles swing, and no solid passes that test in all of them, one that passes it in over half of them is named. Wherever growth passed those tests as self-limited, up to five cycles were also run with the precursor's dose 100 times as long, and likewise with that of any co-reactant with Al or Zn. The precursor's part of a deposit is its metal, and that co-reactant's is all the rest. Unless that part was then under 4.5 atoms a nm², or under 7.5 times the usual growth, whole runs followed with the dose 10 and 100 times as long, and one that swings gives its mean. A rise from one length to the next is steep if each usual dose's length adds over 0.15 atoms a nm², and over a quarter of the usual growth. Growth doesn't count as self-limited where that part passes 45 atoms a nm² (80 for the precursor on a metal, with a co-reactant of Si or B, or with one of Al or Zn where the precursor alone deposits under 0.15) with or after a steep rise, even if it then levels off. Where the hundredfold dose gave under 45, but over 13.5 and over 22.5 times the usual growth, a dose 1,000 times as long was run too, which counts only if its own rise is steep. All those runs start from the clean face, which a longer dose can poison sooner, so a rise can be missed. The amounts are given up to 400 °C, and not for the further runs. All four functionals put every checked deposition from a halide, a carbonyl or RuO4 too far uphill, by about half of its enthalpy's mean size, so a lack of growth, or etching, may be false even where they agree.", "doubt": "The precursor's carbon has no sink in the model's main runs, so any that stays shuts the face, and limits the growth by assumption. A lack of deposition by the precursor alone, or a window's upper end, is therefore no sign that it's stable. In the other limit, if its carbon can also become graphite with no barrier, which may be too easy, the precursor alone first goes on depositing at 350 °C in rev-vdW-DF2. Only bare C atoms and chains become graphite, so any other fragments can jam the face, and delay that by over 100 K. At 325 °C in r²SCAN+rVV10; 400 °C in optB88-vdW the cycles don't settle, but swing, and their mean is given. Such swings need the model's uniform layer, and may not be real.", "rev-vdW-DF2": {"outcomes": {"50 to 125 °C": "no growth of CoAl, with solid Al2O3 favoured", "150 to 325 °C": "no growth of CoAl", "350 to 450 °C": "self-limited growth, off the film's composition, with solid C favoured", "475 to 650 °C": "self-limited growth, off the film's composition"}, "°C": [100, 150, 200, 250, 300, 350, 400], "Co in a cycle": [0.017, 0, 0, 0, 0, 1.1, 1.8], "Al in a cycle": [0, 0, 0, 0, 0, 0.04, 0.29], "Co from the precursor alone, with no sink for its carbon": [0, 0, 0, 0, 0, 0, 0], "Co from the precursor alone, if its residues can form solids, and its carbon graphite, with no barrier": [0, 0, 0, 0, 0, 0.34, 4.4], "earlier_cycles_that_did_grow_where_the_last_doesn't,_if_ten_or_more": {"150 °C": 13}, "C left in broken ligands by its first dose": [12, 12, 15, 22, 22, 22, 22], "at_325_°C_where_the_cycles_give_no_growth": {"left_on_each_nm2": {"AlCl*": 5.2, "CCHCHCHC*": 2.5, "CCHCHCC*": 1.9, "Cl*": 1.4}, "most_limiting_step": "CCHCHCC* → CHCC* + CHC*, in the dose and purge of AlCl3. Its barrier on the bare face is 1.66 eV. Made ten times faster both ways, it raises the growth a few cycles later from 0.0027 to 0.92, the most of 26 tried that pile up no residue. Over the last 20 of 200 more cycles the mean growth is 0.92 with that haste, and 0.0027 without."}}, "r²SCAN+rVV10": {"outcomes": {"50 to 175 °C": "no growth of CoAl, with solid Al2O3 favoured", "200 to 300 °C": "no growth of CoAl", "325 to 375 °C": "self-limited growth, off the film's composition", "400 °C": "self-limited growth, off the film's composition, with solid C favoured", "425 to 575 °C": "self-limited growth, off the film's composition", "600 to 650 °C": "self-limited growth, off the film's composition; a dose converts or removes nearly all of the main solid within reach, so the amounts may depend on that assumed depth"}, "°C": [100, 150, 200, 250, 300, 350, 400], "Co in a cycle": [0, 0, 0, 0, 0, 1.9, 3.6], "Al in a cycle": [0, 0, 0, 0, 0, 0, 0.017], "Co from the precursor alone, with no sink for its carbon": [0, 0, 0, 0, 0, 0, 0], "Co from the precursor alone, if its residues can form solids, and its carbon graphite, with no barrier": [0, 0, 0, 0, 0, 4.4, 4.5], "where_the_layer_swings_from_cycle_to_cycle_so_that_the_last_ones'_mean_is_given": "325 °C", "C left in broken ligands by its first dose": [12, 11, 12, 15, 22, 22, 22], "at_300_°C_where_the_cycles_give_no_growth": {"left_on_each_nm2": {"AlCl*": 7.6, "CCHCHCHC*": 3.2, "H*": 2.1, "CCHCHCC*": 1.2}, "most_limiting_step": "CCHCHCC* → CHCC* + CHC*, in the dose and purge of AlCl3. Its barrier on the bare face is 1.53 eV. Made ten times faster both ways, it raises the growth a few cycles later from 0.00085 to 0.0016, the most of 22 tried that pile up no residue. Over the last 20 of 200 more cycles the mean growth is 0.0016 with that haste, and 0.00085 without."}}, "optB88-vdW": {"outcomes": {"50 to 100 °C": "no growth of CoAl, with solid Al2O3 favoured", "125 °C": "no growth of CoAl, with solid C favoured", "150 to 350 °C": "no growth of CoAl", "375 to 475 °C": "self-limited growth, off the film's composition, with solid C favoured", "500 to 650 °C": "self-limited growth, off the film's composition"}, "°C": [100, 150, 200, 250, 300, 350, 400], "Co in a cycle": [0.0083, 0, 0, 0, 0, 0, 1.2], "Al in a cycle": [0, 0, 0, 0, 0, 0, 0.082], "Co from the precursor alone, with no sink for its carbon": [0.0071, 0, 0, 0, 0, 0, 0], "Co from the precursor alone, if its residues can form solids, and its carbon graphite, with no barrier": [0.0071, 0, 0, 0, 0, 0, 4.1], "still_changing_in_the_last_cycle": "125 °C", "where_the_layer_swings_from_cycle_to_cycle_so_that_the_last_ones'_mean_is_given": "400 °C", "C left in broken ligands by its first dose": [7.4, 7.3, 19, 22, 22, 22, 22], "at_350_°C_where_the_cycles_give_no_growth": {"left_on_each_nm2": {"AlCl*": 6.7, "CCHCHCHC*": 3.1, "CCHCHCC*": 1.3, "Cl*": 0.55}, "most_limiting_step": "CCHCHCC* → CHCC* + CHC*, in the dose and purge of AlCl3. Its barrier on the bare face is 1.71 eV. Made ten times faster both ways, it raises the growth a few cycles later from 0.0027 to 0.67, the most of 25 tried that pile up no residue. Over the last 20 of 200 more cycles the mean growth is 0.67 with that haste, and 0.0027 without."}}, "RPBE": {"outcomes": {"50 to 100 °C": "no growth of CoAl, with solid Al2O3 favoured", "125 to 350 °C": "no growth of CoAl", "375 to 400 °C": "self-limited growth, off the film's composition", "425 to 500 °C": "self-limited growth, off the film's composition, with solid C favoured", "525 °C": "self-limited growth, off the film's composition", "550 °C": "etching", "575 to 650 °C": "etching; a dose converts or removes nearly all of the main solid within reach, so the amounts may depend on that assumed depth"}, "°C": [100, 150, 200, 250, 300, 350, 400], "Co in a cycle": [0, 0.0051, 0, 0, 0, 0, 0.77], "Al in a cycle": [0, 0, 0, 0, 0, -0.033, 0], "Co from the precursor alone, with no sink for its carbon": [0, 0.015, 0, 0, 0, 0, 0], "Co from the precursor alone, if its residues can form solids, and its carbon graphite, with no barrier": [0, 0.015, 0, 0, 0, 0.048, 0.54], "still_changing_in_the_last_cycle": "175 °C", "where_the_film_loses_almost_only_Al,_which_can't_last": "75 and 325 °C", "earlier_cycles_that_did_grow_where_the_last_doesn't,_if_ten_or_more": {"225 °C": 10, "300 °C": 10, "325 °C": 11}, "C left in broken ligands by its first dose": [0, 0.24, 8.0, 14, 14, 14, 14], "at_350_°C_where_the_cycles_give_no_growth": {"left_on_each_nm2": {"CCHCHCHC*": 4.3, "Co*": 1.6, "AlCl*": 0.77, "CCHCHCC*": 0.096}, "most_limiting_step": "CCHCHCC* → CHCC* + CHC*, in the dose and purge of AlCl3. Its barrier on the bare face is 1.89 eV. Made ten times faster both ways, it raises the growth a few cycles later from 0.0042 to 0.033, the most of 24 tried that pile up no residue. Over the last 20 of 200 more cycles the mean growth is 0.033 with that haste, and 0.0043 without."}}, "rev-vdW-DF2, if every adsorbate crowds every other": {"50 to 100 °C": "no growth of CoAl, with solid Al2O3 favoured", "125 to 225 °C": "no growth of CoAl", "250 to 375 °C": "no growth of CoAl, with solid C favoured", "400 to 450 °C": "self-limited growth, off the film's composition, with solid C favoured", "475 to 650 °C": "self-limited growth, off the film's composition"}, "rev-vdW-DF2, if a metal atom can join or leave the film with one halogen, as at a kink": {"50 to 125 °C": "no growth of CoAl, with solid Al2O3 favoured", "150 to 325 °C": "no growth of CoAl", "350 to 450 °C": "self-limited growth, off the film's composition, with solid C favoured", "475 to 650 °C": "self-limited growth, off the film's composition"}}, "one_simulated_cycle": {"about": "Cycle 100 of rev-vdW-DF2's simulation at 375 °C, on each nm². Only the largest amounts are given.", "doses": [{"dose": "CoCp(CO)2", "gases_given_off_less_taken_up": {"CO(g)": 3.2, "H2(g)": 2.4, "CoCp(CO)2(g)": -1.6}, "left_after_its_purge": {"AlCl*": 3.3, "CCHCHCC*": 2.4, "Cl*": 2.4, "CCC*": 1.2, "CCHCC*": 1.0, "Co*": 0.25}, "change_in_solids": {"Co(s)": 1.6}}, {"dose": "AlCl3", "gases_given_off_less_taken_up": {"AlCl3(g)": -0.12, "H2(g)": 0.0089, "AlCpCl2(g)": 0.0068}, "left_after_its_purge": {"AlCl*": 3.9, "CCHCHCC*": 2.4, "Cl*": 2.2, "CCC*": 1.2, "CCHCC*": 1.0, "Co*": 0.25}, "change_in_solids": {"CoAl(s)": -0.47, "Co(s)": 0.47}}, {"dose": "H2", "gases_given_off_less_taken_up": {"H2(g)": -6.8, "C2H4(g)": 2.1, "CH3CHCH2(g)": 1.2, "CH4(g)": 0.17}, "left_after_its_purge": {"AlCl*": 3.3, "Cl*": 2.4, "C*": 1.0, "CCHCC*": 1.0, "CCC*": 0.94, "CCHCHCC*": 0.75}, "change_in_solids": {"CoAl(s)": 0.57, "Co(s)": -0.57}}]}, "simulated_window_up_to_400_°C": {"rev-vdW-DF2": "none", "r²SCAN+rVV10": "none", "optB88-vdW": "none", "RPBE": "none", "agreement": "No functional has one.", "rev-vdW-DF2, if every adsorbate crowds every other": "none", "rev-vdW-DF2, if a metal atom can join or leave the film with one halogen, as at a kink": "none", "self-limited growth, without the window's other conditions": {"rev-vdW-DF2": "350 to 400 °C", "r²SCAN+rVV10": "325 to 400 °C", "optB88-vdW": "375 to 400 °C", "RPBE": "375 to 400 °C"}}}